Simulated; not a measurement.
{"formula": "V5Cr4Ru", "space_group": "P4/mmm", "property": "magnetic ordering temperature, exchange couplings and magnons", "method": {"name": "r²SCAN linear response, with a classical Monte Carlo", "program": "The DFT code and UppASD 6.0.2"}, "notes": ["The spins are turned slightly, with all the electrons free to relax, and the energy is mapped on E = −Σ J e·e over pairs of unit vectors, so a positive J favours parallel spins.", "The Curie–Weiss temperature is much rougher than an ordering temperature, and can have the wrong sign where couplings compete.", "A coupling's neighbours are the number of such pairs that an atom of its first site has, on average.", "An element's sites are numbered as they come in the structure.", "The remaining notes are on the crystal's structure and ground state.", "r²SCAN puts the magnetic metals Cr, Fe and Co too low in energy beside many of their compounds, so one that has been made can seem unstable, most of all where that element is among its competing phases.", "r²SCAN can give a metal moments that are too large, or that the real one lacks, and can choose the wrong order."], "caution": "Some of these results are doubtful; see the notes after them.", "values": {"curie_temperature_K": 951, "mean_field_temperature_K": 1640, "curie_weiss_temperature_K": -2510, "model_keeps_the_order": true, "magnon_bandwidth_meV": 722, "mean_spins_with_what_they_induce_μB": {"V1": 1.13, "V2": 1.13, "V3": 0.53, "Cr1": 1.78, "Cr2": 1.41}, "chief_couplings": [{"pair": "V3–Cr2", "distance_Å": 2.52, "neighbours": 4, "spins": "opposed", "J_meV": -61.4}, {"pair": "V3–Cr2", "distance_Å": 4.96, "neighbours": 4, "spins": "opposed", "J_meV": -3.5}, {"pair": "V2–Cr1", "distance_Å": 2.54, "neighbours": 4, "spins": "opposed", "J_meV": -77.0}, {"pair": "V1–Cr1", "distance_Å": 2.55, "neighbours": 8, "spins": "opposed", "J_meV": -67.5}, {"pair": "V2–Cr2", "distance_Å": 2.55, "neighbours": 4, "spins": "opposed", "J_meV": -74.4}, {"pair": "V2–V3", "distance_Å": 2.9, "neighbours": 1, "spins": "parallel", "J_meV": -22.0}, {"pair": "V1–V2", "distance_Å": 2.93, "neighbours": 2, "spins": "parallel", "J_meV": -28.8}, {"pair": "V2–V2", "distance_Å": 2.95, "neighbours": 4, "spins": "parallel", "J_meV": -30.3}, {"pair": "Cr1–Cr2", "distance_Å": 4.16, "neighbours": 4, "spins": "parallel", "J_meV": -8.1}, {"pair": "V1–V1", "distance_Å": 2.95, "neighbours": 4, "spins": "parallel", "J_meV": -28.7}]}, "structure": {"cell": {"a": 2.946, "c": 14.745}, "sites": [["V", "1a", 0, 0, 0], ["V", "2g", 0, 0, 0.199], ["V", "2g", 0, 0, 0.3958], ["Cr", "2h", 0.5, 0.5, 0.0999], ["Cr", "2h", 0.5, 0.5, 0.2992], ["Ru", "1d", 0.5, 0.5, 0.5]], "relaxed_in": "r²SCAN", "starting_structure": "a calculated one from the Open Quantum Materials Database"}, "ground_state": {"method": "r²SCAN", "program": "dft", "energy_above_hull_meV_per_atom": 53, "magnetic_order": "ferrimagnetic", "kind_of_order_is_decided_in_this_method": false}, "notes_on_the_results": {"notes": ["In this calculation it is a metal. The moment on Ru (0.25 μB) counts as induced, and not as a spin. Induced moments are by Hirshfeld's partitioning.", "All of one atom's couplings add up to: V1 +320, V2 +383, V3 +173, Cr1 +520, Cr2 +487 meV. In such a sum each counts as positive where it favours this order. The model fades them out between 12 and 24 Å, and each sum is of the faded ones, though the chief couplings are given whole. Couplings that aren't listed change these sums markedly. In the model, parallel spins lie 536 meV per spin above this order, with the structure held.", "In the model this order is stable against every small turn, so no spiral, canting or other order lies lower.", "Pairs with the small moments of V1, V2 and V3 carry 88% of the couplings. Such moments change their size as they turn, which the model leaves out, so the temperatures are rough. Couplings that oppose this order cancel 35% of those that favour it. The Monte Carlo's figure is sensitive to errors in that share. In a ferrimagnet the Curie–Weiss temperature describes only the susceptibility far above the transition, and says little about the transition itself.", "The magnons are from linear spin-wave theory without anisotropy, and the stiffness D of ħω = Dq² is 1210 meV Å², the geometric mean of three principal values that run from 1000 to 1300. That is an exchange stiffness A of 7.3 pJ/m. But the long waves depend too much on distant couplings for that to be given as a value. The higher magnons would be broadened by the electrons' spin flips.", "The response is on a k-mesh of 784 points, with a smearing of 0.1 eV.", "A metal's distant couplings converge slowly. In our test on 142 metals of up to 16 atoms, by the force theorem, a k-mesh 1.5 times as fine, with the couplings faded out by 36 Å, changed the mean-field temperature by a median 1%. It changed those stiffnesses and magnon speeds that we would give as values by a median 3%, and one in ten by over 14%, and it reversed the order's stability against small turns in 9 of the metals.", "The remaining notes are on the crystal's structure and ground state.", "The magnetic order is undecided, since the lowest states are too close to rank with confidence."]}, "run_times": {"this_property": ["r²SCAN single point (10 atoms, 128 k-points, spin-polarised, light settings): 8 s on 4 vCPUs (AMD EPYC).", "r²SCAN single point with exchange couplings (10 atoms, 784 k-points, spin-polarised): 11 min on 16 vCPUs (Intel Xeon).", "UppASD, classical Heisenberg Monte Carlo temperature scan with the model's ground state and spin waves (9 spins and 18,507 couplings per cell, supercells of some thousands of spins): 30 min on 4 vCPUs (Intel Xeon).", "Together these used 4.8 vCPU-hours."]}}